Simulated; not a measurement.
{"formula": "Na2Ag2CaCl6", "space_group": "C2/m", "property": "effective masses", "method": {"name": "r²SCAN+rVV10 without spin–orbit coupling or phonons, as the bare bands' conductivity masses, averaged over each edge's carriers at 300 K", "program": "The DFT code and BoltzTraP2 26.3.1", "known_error": "We have no test on bands as narrow as its holes', whose masses depend strongly on the functional, and whose real carriers often hop as small polarons, while in our tests the electrons' masses of 12 semiconductors were 8% off HSE06's."}, "notes": ["A carrier's mass is the harmonic mean over directions.", "The distance to the next band is the least at one k-point, among the states within 0.1 eV of the edge.", "Coordinates of k are in the reciprocal axes of the conventional cell.", "The remaining notes are on the crystal's structure and ground state.", "r²SCAN+rVV10 puts Cu's and Ag's filled d levels too high, so such a compound's gap is typically 1 to 2 eV too narrow, and can close."], "caution": "The crystal's structure or ground state is in some doubt; see the notes after the results.", "structure": {"cell": {"a": 6.922, "b": 11.901, "c": 6.59, "beta": 110.21}, "sites": [["Na", "4g", 0, 0.3365, 0], ["Ag", "4h", 0, 0.1699, 0.5], ["Ca", "2a", 0, 0, 0], ["Cl", "4i", 0.242, 0, 0.7533], ["Cl", "8j", 0.2402, 0.1676, 0.246]], "relaxed_in": "r²SCAN+rVV10", "starting_structure": "a calculated one from the Alexandria database"}, "values": {"electron_mass_mₑ": 0.41, "electron_masses_by_direction_mₑ": {"at 18° from the normal to the ab plane": 0.4, "along b": 0.41, "at 18° from a": 0.43}, "electron_density_of_states_mass_mₑ": 0.41, "effective_density_of_conduction_states_at_300_K_per_cm3": 6.5e+18, "conduction_bottom_at": "Γ", "distance_to_the_next_conduction_band_eV": 2.0, "hole_mass_mₑ": 5.0, "hole_masses_by_direction_mₑ": {"at 11° from c": 2.6, "along b": 8.5, "at 11° from the normal to the bc plane": 9.9}, "hole_density_of_states_mass_mₑ": 11, "effective_density_of_valence_states_at_300_K_per_cm3": 8.7e+20, "valence_top_at": "near k = (0.56, 0, −0.64)", "distance_to_the_next_valence_band_eV": 0.0}, "ground_state": {"method": "r²SCAN+rVV10", "program": "dft", "energy_above_hull_meV_per_atom": 29, "magnetic_order": "none"}, "notes_on_the_results": {"notes": ["The remaining notes are on the crystal's structure and ground state.", "The crystal's relaxation moved far from the starting structure."]}, "run_times": {"this_property": ["r²SCAN+rVV10 single point with band energies, 5 runs (11 atoms, 36 k-points): from 9 s (bands at 76 k-points) to 19 s (bands at 320 k-points) on 16 vCPUs (Intel Xeon), summing to 69 s.", "BoltzTraP2, band interpolation and Boltzmann transport (11 atoms, 5 bands, 581 irreducible k-points): 9 s on 4 vCPUs (AMD EPYC).", "Together these used 19 vCPU-minutes."]}}